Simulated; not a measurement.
{"formula": "Sr2UNpO6", "space_group": "P2_1/c", "property": "magnetic ground state among collinear orders", "method": {"name": "r²SCAN+U (U = 1 eV on uranium)", "program": "dft", "known_error": "On oxides and halides of Ce and uranium we have tested it on only two measured magnets, which are too few to give its error."}, "notes": ["The moments are spins alone, and a site's is that within a sphere whose radius is about 0.4 of its atom's shortest bond.", "The values with spin–orbit coupling rest on a further run, with no atom moved and the spins started along c. All the others leave it out. A small change in an actinide's spin doesn't show that the coupling matters little.", "A partly filled 5f shell has several states in r²SCAN, and a calculation can end in one that is up to 0.1 eV per atom above the lowest, with another gap and another ranking of the magnetic orders.", "The moments on uranium and neptunium are the spins alone, without the orbital moment, which opposes the spin and is usually as large or larger. The real moments on uranium and neptunium, and their order, may be quite different, or they may vanish.", "r²SCAN puts the filled 5f levels of neptunium too high and the empty ones too low, so the real gap may be much wider than r²SCAN's, as it was by 1.5 to 2 eV in our tests of three dioxides."], "caution": "Some of these results are doubtful; see the notes after them.", "structure": {"cell": {"a": 6.005, "b": 6.185, "c": 10.49, "beta": 124.78}, "sites": [["Sr", "4e", 0.2351, 0.0465, 0.7476], ["U", "2a", 0, 0, 0], ["Np", "2d", 0.5, 0, 0.5], ["O", "4e", 0.144, 0.2004, 0.4454], ["O", "4e", 0.2367, 0.7041, 0.4385], ["O", "4e", 0.3598, 0.0481, 0.2519]], "relaxed_in": "r²SCAN+U (U = 1 eV on uranium)", "starting_structure": "a calculated one from the Alexandria database"}, "values": {"magnetic_order": "ferromagnetic", "kind_of_order_is_decided_in_this_method": true, "net_moment_μB_per_formula_unit": 5.0, "magnetisation_T": 0.36, "site_moments_μB": {"U": 1.66, "Np": 2.62}, "with_spin_orbit": {"sizes_of_spin_moments_μB": {"U": 1.56, "Np": 2.48}, "net_spin_moment_μB_per_formula_unit": 4.76}, "without_it_on_the_same_k_points": {"sizes_of_spin_moments_μB": {"U": 1.66, "Np": 2.62}, "net_spin_moment_μB_per_formula_unit": 5.0}, "list_of_orders": [{"order": "parallel spins", "energy_meV_per_magnetic_atom": 0}, {"order": "spins opposed in 1/6 of the Np–U pairs at 4.31 Å, none of the U–U pairs at 6.00 Å and half at 6.09 Å", "energy_meV_per_magnetic_atom": 1.8}, {"order": "spins opposed in 1/3 of the Np–U pairs at 4.31 Å, none of the U–U pairs at 6.00 Å and all at 6.09 Å", "energy_meV_per_magnetic_atom": 3.5}, {"order": "Np opposed to U (spins opposed in all of the Np–U pairs at 4.31 Å, none of the U–U pairs at 6.00 Å and none at 6.09 Å)", "energy_meV_per_magnetic_atom": 11.5}]}, "ground_state": {"method": "r²SCAN+U", "program": "dft", "energy_above_hull_meV_per_atom": 10}, "notes_on_the_results": {"notes": ["By their coarse meshes of k-points, the list's energies can be several meV off.", "The pairs that O bridges at over 140° are Np–O–U at 4.31 Å (143 to 147°).", "This is the lowest state found from 21 collinear starts. The list's distances and energies, per U or Np atom, are from rougher runs with fewer k-points, on the structure relaxed from parallel spins. With the full k-points, and relaxed only where that promised a gain, the best other state of short period (spins opposed in 1/3 of the Np–U pairs at 4.31 Å, none of U–U at 6.00 Å and all at 6.09 Å) lies 3.5 meV per U or Np atom higher. An order that turns over less often, as with two layers up and two down, or unevenly, as with one spin in four, lies closer to parallel spins, at +1.8 meV per U or Np atom with the full k-points, but isn't counted as the best other state. The list leaves out further states, from +4.0 up.", "The electrons with a U may settle in several states, and this is the lowest that a search found in this cell. A run that starts from free atoms' orbitals, with high parallel spins, ends instead in another insulating state. That lies 4 meV per atom above the lowest state that a search of the orbitals finds, with both on a starting guess that a learned potential had relaxed and DFT hadn't."]}}